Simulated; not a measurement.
{"formula": "La8Ir4Pt", "space_group": "C2/m", "property": "plasma frequency and Fermi velocity", "method": {"name": "r²SCAN", "program": "The DFT code and BoltzTraP2 26.3.1", "known_error": "In our tests on 28 metals, its plasma frequencies missed the measured ones by 13% in the median and were mostly too high, most of all in the magnets Fe and FeSn, at 1.7 and 2.6 times the measured."}, "notes": ["BoltzTraP2 interpolated the bands from 2944 irreducible k-points. The sums over the Fermi surface are at 300 K, without spin–orbit coupling. The plasma frequency is Drude's, unscreened. All electrons are taken to have one mean free path λ, which isn't calculated. Correlations that make electrons heavier are left out.", "These are the figures of the magnetic order that is given, and can change much with that order."], "caution": "The crystal's structure or ground state is in some doubt; see the notes after the results.", "values": {"plasma_frequency_eV": 2.54, "rms_fermi_velocity_1e5_m_per_s": 3.14, "resistivity_times_mean_free_path_1e-16_ohm_m2": 25.9, "lowest_plasma_frequency_eV": 2.31, "highest_plasma_frequency_eV": 2.75, "resistivity_times_mean_free_path_along_best_axis_1e-16_ohm_m2": 23.1, "resistivity_times_mean_free_path_along_worst_axis_1e-16_ohm_m2": 30.4, "spin_polarisation_of_current_percent": 16}, "structure": {"cell": {"a": 17.928, "b": 4.267, "c": 13.034, "beta": 125.32}, "sites": [["La", "4i", 0.0616, 0, 0.6773], ["La", "4i", 0.1775, 0, 0.0349], ["La", "4i", 0.3023, 0, 0.4347], ["La", "4i", 0.4496, 0, 0.8048], ["Ir", "4i", 0.1234, 0, 0.3913], ["Ir", "4i", 0.3697, 0, 0.1476], ["Pt", "2a", 0, 0, 0]], "relaxed_in": "r²SCAN", "starting_structure": "a calculated one from the Alexandria database"}, "ground_state": {"method": "r²SCAN", "program": "dft", "energy_above_hull_meV_per_atom": 10, "magnetic_order": "ferromagnetic", "kind_of_order_is_decided_in_this_method": false}, "notes_on_the_results": {"notes": ["The plasma frequency is 2.75 eV at 11° from [101], 2.53 along b and 2.31 at 10° from [10−1], with a root mean square of 2.54.", "The resistivity times λ is 23.1 × 10⁻¹⁶ Ω m² at 10° from [101], 25.2 along b and 30.4 at 11° from [10−1], with a harmonic mean of 25.9.", "The mean plasma frequency is 1.93 eV for the majority spin and 1.64 eV for the minority spin, which add in squares. In these sums the two spins have 0.39 and 0.39 states per eV and atom, with root-mean-square velocities of 3.37 and 2.89 × 10⁵ m/s. With one relaxation time, the current's spin polarisation is 16%, in favour of the majority spin.", "The remaining notes are on the crystal's structure and ground state.", "DFT often gives a metal weak moments that the real one lacks, so this one's may not be real."]}, "run_times": {"this_property": ["r²SCAN single point with band energies, 16 runs (13 atoms, 240 k-points, spin-polarised): from 1.7 min (bands at 64 k-points) to 3.3 min (bands at 377 k-points) on 16 vCPUs (AMD EPYC), summing to 39 min.", "BoltzTraP2, band interpolation and Boltzmann transport, 5 runs (13 atoms, 14 bands): from 4 s (148 irreducible k-points) to 62 s (2,944 irreducible k-points) on 4 vCPUs (AMD EPYC), summing to 86 s.", "Together these used 11 vCPU-hours."]}}